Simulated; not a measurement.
{"formula": "HgZn2Te3", "space_group": "Cc", "property": "point defect", "of": {"defect": "Fe on Zn's site", "site": ["Zn", "4a", 0.0018, 0.417, 0.0013]}, "method": {"name": "r²SCAN+rVV10 supercell at one k-point, searched from several starting structures in PBEsol, corrected for its size, and set against HSE06's band edges", "program": "VASP 6.6.1, with our DFT code for the band edges and the permittivity, and pydefect 0.10.1 for the correction", "known_error": "Twenty-nine levels of Ti to Cu, nearly all in tetrahedral semiconductors, were 0.2 eV from measured ones on average, but both in gaps of over 3.5 eV were 0.8 too high; formation energies were 0.5 eV off for Schottky and Frenkel pairs, nearly all in halides, and a like calculation of neutral oxygen vacancies was 0.8 eV off."}, "notes": ["Charges from +2 to −2 were calculated, in a supercell of 48 atoms whose images lie 11.6 Å apart. There, at one mean-value k-point, away from Γ, VASP relaxed 26 defect structures with PBEsol, and then, with r²SCAN+rVV10, the best at each charge that the defect held. A relaxation stops, often at its first step in the second functional, once it is predicted to gain under 4 meV more in the first or 8 meV in the second, and that gain is counted. One that runs out of steps may have up to 50 meV left. The size correction (after Kumagai and Oba) uses a static permittivity of 13.3 to 13.6 by axis. Of two sites it is on the one that is lowest at a charge of 0, by 0.00 eV in PBEsol. Its other charges were started only there, and on another site its levels may differ.", "The remaining notes are on the crystal's structure and ground state.", "Without spin–orbit coupling, a narrow gap in r²SCAN+rVV10 of a compound of Sb, Te, Hg or Tl can be too wide as well as too narrow.", "With spin–orbit coupling a gap in r²SCAN+rVV10 is usually too narrow, so it needn't be nearer the real one than the gap without."], "caution": "Some of these results are doubtful; see the notes after them.", "structure": {"cell": {"a": 7.609, "b": 13.22, "c": 7.603, "beta": 109.23}, "sites": [["Hg", "4a", 0, 0.0868, 0], ["Zn", "4a", 0.0021, 0.2538, 0.5027], ["Zn", "4a", 0.0018, 0.417, 0.0013], ["Te", "4a", 0.1088, 0.418, 0.3689], ["Te", "4a", 0.1344, 0.2604, 0.871], ["Te", "4a", 0.1372, 0.0925, 0.3911]], "relaxed_in": "r²SCAN+rVV10", "starting_structure": "a calculated one from the Alexandria database"}, "values": {"host_band_gap_eV": 1.44, "stable_charges": [1, 0, -1], "further_charges_may_be_stable": true, "transition_levels": [{"charges": "+1/0", "above_valence_band_eV": 0.31, "below_conduction_band_eV": 1.13}, {"charges": "0/-1", "above_valence_band_eV": 1.26, "below_conduction_band_eV": 0.17}], "formation_energy_with_fermi_level_at_valence_band_top_eV": {"+1": 0.09, "0": 0.4, "-1": 1.66}, "formation_energy_with_fermi_level_in_mid_gap_eV": 0.4, "growth_for_these_energies": {"favours_the_defect": "most", "chemical_potentials_from_elements_at_0_K_eV": {"Fe": -0.1, "Zn": -0.96}, "in_equilibrium_with": ["solid ZnTe from the Materials Project", "solid FeTe from the Materials Project"]}, "unpaired_electrons": {"+1": 5, "0": 4, "-1": 3}, "capture_of_a_carrier": {"charge_before": 1, "captures": "electron", "zero_phonon_line_eV": 1.13, "relaxation_energy_eV": 0.11, "mean_phonon_energy_meV": null, "huang_rhys_factor": null, "classical_barrier_to_nonradiative_capture_eV": null, "emission_peak_if_radiative_eV": 1.02, "emission_width_at_300_K_eV": 0.17}}, "ground_state": {"method": "r²SCAN+rVV10", "program": "our DFT code", "energy_above_hull_meV_per_atom": 4, "magnetic_order": "none"}, "notes_on_the_results": {"notes": ["Aligned by the mean electrostatic potential, HSE06's valence-band top lies 0.23 eV below r²SCAN+rVV10's, and its conduction-band bottom 0.24 eV above r²SCAN+rVV10's, whose gap is 0.97 eV with the supercell's settings. These values leave out spin–orbit coupling, which narrows the ground state's gap by 0.26 eV. Unless it is said below, a deep level stays put while those edges move, so its depth changes by that edge's shift.", "At a charge of 0, with four unpaired electrons and 92% of the atoms' spin on one Fe, it has 4 Te at 2.61 to 2.64 Å, where Zn had 4 Te at 2.64 Å. At a charge of −1, with three unpaired electrons and 97% of the atoms' spin on one Fe, it has 4 Te at 2.56 to 2.61 Å, where Zn had 4 Te at 2.64 Å. At a charge of +1, with five unpaired electrons and 82% of the atoms' spin on one Fe, it has 4 Te at 2.61 Å, where Zn had 4 Te at 2.64 Å.", "These energies put the crystal 4 meV per atom above its competing phases of other formulas, which is within the functional's error, so it is taken as level with them, which narrows the chemical potentials' range or fixes them.", "At a charge of +1 the defect can capture an electron from the conduction-band bottom, which frees 1.13 eV. The atoms then move, by 1.9 amu^½ Å in mass-weighted distance, and give 0.11 eV to phonons, so the emission peaks at 1.02 eV. Of that relaxation, 0.05 eV is the correction for the cell's size, mostly for the ions' polarisation beyond it. The motion and its forces are only those within the cell. They relax too little within the cell for the phonons' energy to be told from noise, but by a classical estimate the band is 0.17 eV wide at half its height at 300 K. As it came, that energy is 17 meV, for a Huang–Rhys factor of 6.1, which is only for information. The two states' parabolas cross 2.5 eV up, which is the classical barrier to capture without light. Any error in HSE06's gap passes into these energies. This isn't the light of a transition within Fe's own d or f shells, which wasn't calculated. With so little relaxation the barrier can't be told from noise either. In our tests in GaN, this method's emission peaks were 0.15 to 0.9 eV too low.", "Where Fe has a partly filled d or f shell, its levels are less sure, since r²SCAN misplaces such a shell. At a charge of +2 a state with four unpaired electrons lay lowest in PBEsol, but had some of its charge in a band. So the one that was kept, with no unpaired electrons, may be an excited state, and that charge more stable than it seems.", "With the Fermi level at the valence-band top, the formation energy is 1.57 eV at a charge of +2 and 4.20 eV at −2. By these runs those charges are never stable, and in a larger cell the defect may not keep them.", "The level (0/−1) lies inside r²SCAN's own conduction band, and would leave the gap if it moved with that edge to HSE06's. An electron that might trap itself beside it wasn't sought. Only the nearest neighbours are listed, so longer bonds may be left out."]}, "run_times": {"this_property": ["Our DFT code, r²SCAN single point, 2 runs (12 atoms): 9 s (3×3×3 k-mesh) and 48 s (5×5×5 k-mesh) on 4 vCPUs.", "Our DFT code, r²SCAN single point with band energies (12 atoms, 4×4×4 k-mesh, bands at 94 k-points): 43 s on 4 vCPUs (Intel Xeon 6975P-C).", "Our DFT code, r²SCAN single point with band energies (12 atoms, 4×4×4 k-mesh, bands at 5 k-points): 3 s on one H100 GPU.", "Our DFT code, HSE06 single point (12 atoms, 36 k-points): 3.5 min on 16 vCPUs (Intel Xeon).", "Our DFT code, r²SCAN single point with band energies (12 atoms, 4×4×4 k-mesh, bands at 4 k-points): 14 s on 4 vCPUs (AMD EPYC 9R45).", "Our DFT code, r²SCAN DFPT Γ-point phonons, permittivity and Born charges with their ground state (12 atoms, 4×4×4 k-mesh, further k-points of its own for the field's response): 18 min on 4 vCPUs (Intel Xeon 6975P-C).", "pydefect, finite-size charge corrections, 26 runs: 2 to 3 s each on 4 vCPUs, summing to 61 s.", "Its runs, timed or not, include those on the perfect crystal, and any on an element, but not those behind its hull of competing phases."]}}